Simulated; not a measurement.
{"formula": "Pr3MoO7", "space_group": "P2_12_12_1", "property": "refractive index and optical absorption", "method": {"name": "r²SCAN+U by independent particles, moved to HSE06's gap, without excitons, local fields, phonons or spin–orbit coupling", "program": "our DFT code", "known_error": "We have no test on magnets or with 4f electrons held in the core, and in our tests on 54 other crystals with direct gaps over 1.2 eV, it missed the refractive index measured below the gap by 3% on average."}, "notes": ["In a magnet one shift for all transitions is crude, and those within an ion's own shell, which colour many such crystals, are missing. The 4f electrons of Pr are held in the core, so every transition from or to them is missing, and the real crystal can absorb light below these onsets.", "The onsets share the error of HSE06's gap. In our one test on a magnet of a 4d or 5d metal HSE06's gap was about 2 eV wider than the measured one, and in 44 magnetic insulators of 3d metals it missed by 0.7 eV on average.", "Coordinates of k are in the reciprocal axes of the conventional cell.", "The remaining notes are on the crystal's structure and ground state.", "Pr is calculated as trivalent, with its 4f electrons held in the core, so their moment and levels are left out. Its PAW file is pslibrary's, regenerated with an added f projector that was set by agreement with VASP.", "Pr's filled 4f level can really lie above the anions' bands, and narrow the gap greatly.", "The gap in r²SCAN+U may be too narrow, but a U on Mo or W can also open a gap in a crystal that is really a metal.", "r²SCAN+U can choose the wrong magnetic order, or give one to a crystal that really has none.", "A U can give moments to a compound with one d electron that really has none, as it does the metal SrVO₃, and VO₂, whose ions really pair."], "caution": "Some of these results are doubtful; see the notes after them.", "values": {"refractive_index_at_long_wavelengths": 2.19, "electronic_permittivity": 4.8, "refractive_index_at_589_nm": 2.33, "refractive_index_at_589_nm_by_polarisation": {"along a": 2.29, "along b": 2.29, "along c": 2.4}, "birefringence_at_long_wavelengths": 0.074, "birefringence_at_589_nm": 0.11, "abbe_number": null, "onset_of_direct_absorption_at_1_per_μm_eV": 2.16, "onset_above_band_gap_eV": 0.17, "onset_of_direct_absorption_at_10_per_μm_eV": 3.47, "direct_absorption_at_589_nm_per_μm": 0, "efficiency_of_an_ideal_solar_cell_0.5_μm_thick_by_direct_absorption_percent": 9.8}, "structure": {"cell": {"a": 7.682, "b": 7.649, "c": 10.978}, "sites": [["Pr", "4a", 0.0403, 0.0126, 0.2454], ["Pr", "4a", 0.1926, 0.2541, 0.5209], ["Pr", "4a", 0.2061, 0.2454, 0.9657], ["Mo", "4a", 0.0042, 0.5004, 0.7496], ["O", "4a", 0.0068, 0.7648, 0.3826], ["O", "4a", 0.038, 0.7488, 0.118], ["O", "4a", 0.082, 0.2556, 0.7438], ["O", "4a", 0.1252, 0.5544, 0.6088], ["O", "4a", 0.1759, 0.9642, 0.6284], ["O", "4a", 0.1877, 0.5344, 0.8721], ["O", "4a", 0.2086, 0.9604, 0.8719]], "relaxed_in": "r²SCAN+U (U = 2.7 eV on Mo)", "starting_structure": "a measured one from the Crystallography Open Database"}, "ground_state": {"method": "r²SCAN+U", "program": "our DFT code", "energy_above_hull_meV_per_atom": 0, "magnetic_order_without_4f_moments": "antiferromagnetic"}, "notes_on_the_results": {"notes": ["Every transition is moved up by 0.34 eV, which makes the least direct gap 2.16 eV, as in HSE06. The band gap in HSE06 is 1.99 eV, and without phonons nothing is absorbed between the two.", "The transition across r²SCAN+U's least direct gap, at the zone-boundary point k = (0, 0, 0.5), is weak: its Kane energy 2|p|²/m is 0.03 eV, as a mean over polarisations (0.00 along a, 0.00 along b and 0.09 along c). The first transition at that point whose mean Kane energy is 1 eV or more lies 2.90 eV higher.", "The polarisations' onsets lie close together: their spread, from where one reaches 1 per μm to where all do, is 0.02 eV.", "Up to 9 eV, the mean ε₂, smoothed by 0.1 eV, has peaks of 0.29 at 2.9 eV, 0.75 at 3.5 eV and 3.5 at 5.1 eV.", "The mean index rises by 0.0160 from 656 to 486 nm, for an Abbe number of 83.3, which doesn't count, since the crystal absorbs at or near those wavelengths.", "Sunlight (AM1.5G) offers 14.9 mA/cm² above the band gap of 1.99 eV, of which a film 500 nm thick on a mirror, with no reflection at its front, absorbs 6.4 by direct transitions. With only the radiative loss of a perfect absorber with that gap, a film's efficiency would be 9.8%.", "HSE06 can hold up moments and open a false gap in a compound of a 4d or 5d metal that is really a metal, as many ruthenates and molybdates are."]}, "run_times": {"this_property": ["Our DFT code, HSE06 single point with band energies, 2 runs (44 atoms, 18 k-points, bands at 7 k-points, spin-polarised): 26 to 27 min each on 32 vCPUs (AMD EPYC).", "Our DFT code, PBEsol+U single point, 2 runs (44 atoms, 4 k-points, spin-polarised): 47 to 53 s each on 4 vCPUs (AMD EPYC).", "Our DFT code, PBEsol+U search for the lowest filling of the orbitals (44 atoms, 4 k-points, spin-polarised, light settings): 7.0 min on 4 vCPUs (AMD EPYC).", "Our DFT code, r²SCAN+U single point with independent-particle optics, 2 runs (44 atoms, 72 k-points, spin-polarised): 6.1 min (1 k-point for the optics, 143 empty bands) and 86 min (216 empty bands, k·p interpolation between the k-points) on 16 vCPUs (AMD EPYC).", "Together these used 53 vCPU-hours."]}}